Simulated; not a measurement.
{"series": "A molecule breaks one of a surface atom's bonds (the proton's relay: H₂O; the surface: α-cristobalite SiO₂(101) with 4.9 Cl per nm²; the site: 1; the bond: to *O (a back bond); the atom's end groups: Cl; the atom's bonds to the solid: 3)", "what_changes": "the etchant", "about": "These values are gathered from the members' own records, and the series may have further members that aren't given here. A pair of members is compared in the methods that have both. The methods disagree on it if two put it in opposite orders, each by more than any stated margin, and it's otherwise too close to tell if one is within that margin. Signs are counted likewise. A percentage is null where the mean size is within the margin. Agreement between methods doesn't show that they're right.", "quantities": [{"quantity": "the barrier from the lowest earlier minimum on the surface to the saddle, in eV", "methods_and_checks": ["Plane-wave PAW DFT on slabs in VASP 6.6.1, with no zero-point terms. A learned potential proposed the structures, r²SCAN+rVV10 converged them, and any other method is a single point on those. Where 17 saddles from the same search were set against experiments, mostly for small molecules on silicon and metals, r²SCAN+rVV10's energy from the gas was off by 0.38 eV on average (70% of their mean size), and too low in 16. Against seven measured activation energies of eliminations from silanes, halodisilanes and germanes in the gas, r²SCAN+rVV10 with zero-point terms was off by 0.18 eV on average (8%), and missed our mark on the changes between like reactions (0.28 eV off, or about 100% of their mean size). On those molecules ωB97M-V (7%) and CCSD(T) (5%) met our marks. The highest step of one atom's removal didn't predict the measured activation energies of eight whole etches of Si and SiO₂, and missed our mark. Three of those, all by halogens or their atoms, had a stage for which no path to a stable product was found, and the other five were off by 0.8 eV on average (about 80%). These checks, and any counts of repeated searches, are from calculations in our DFT code, another code. The quickest 26 of 28 steps that were searched afresh in both codes had the same sort of outcome, though in one a search found only a part of the path. Their r²SCAN+rVV10 barriers and other energies differed by a mean 0.018 eV (under 2%), and by at most 0.05 eV but for two reaction energies (0.13 and 0.28 eV), whose searches probably found different products. The other 2 weren't compared. RPBE has no dispersion term, so can put a state that dispersion binds, as it does a large adsorbed molecule, far too high. The methods' agreement is therefore also counted without it. A value “on a cluster” is a hybrid's on the slab, corrected to the named method on a cluster that is cut from it, and so isn't independent of that hybrid's."], "members": [{"member": "HCl", "r²SCAN+rVV10": 1.54, "CCSD(T) on a cluster": 1.7, "HSE06-D3(BJ)": 1.56, "rev-vdW-DF2": 1.52, "RPBE": 2.1, "ωB97M-V on a cluster": 1.58}, {"member": "HF", "r²SCAN+rVV10": 0.98, "CCSD(T) on a cluster": 1.01, "HSE06-D3(BJ)": 1.01, "rev-vdW-DF2": 1.01, "RPBE": 1.3, "ωB97M-V on a cluster": 0.97}], "agreement": {"margin": 0.03, "all methods but CCSD(T) on a cluster and RPBE and ωB97M-V on a cluster": {"on_each_member's_sign": {"agree": 2, "disagree": 0}, "on_each_pair's_order": {"agree": 1, "disagree": 0}}, "all methods": {"on_each_member's_sign": {"agree": 2, "disagree": 0}, "on_each_pair's_order": {"agree": 1, "disagree": 0}}, "HSE06-D3(BJ) against r²SCAN+rVV10": {"on_each_member's_sign": {"agree": 2, "disagree": 0}, "on_each_pair's_order": {"agree": 1, "disagree": 0}, "mean_difference": 0.025, "mean_absolute_difference_as_percent_of_the_mean_size": 2.0, "mean_absolute_difference_in_changes_between_members_as_percent_of_their_mean_size": 1.8}, "rev-vdW-DF2 against r²SCAN+rVV10": {"on_each_member's_sign": {"agree": 2, "disagree": 0}, "on_each_pair's_order": {"agree": 1, "disagree": 0}, "mean_difference": 0.005, "mean_absolute_difference_as_percent_of_the_mean_size": 2.0, "mean_absolute_difference_in_changes_between_members_as_percent_of_their_mean_size": 8.9}, "CCSD(T) on a cluster against r²SCAN+rVV10": {"on_each_member's_sign": {"agree": 2, "disagree": 0}, "on_each_pair's_order": {"agree": 1, "disagree": 0}, "mean_difference": 0.095, "mean_absolute_difference_as_percent_of_the_mean_size": 7.5, "mean_absolute_difference_in_changes_between_members_as_percent_of_their_mean_size": 23.2}, "RPBE against r²SCAN+rVV10": {"on_each_member's_sign": {"agree": 2, "disagree": 0}, "on_each_pair's_order": {"agree": 1, "disagree": 0}, "mean_difference": 0.44, "mean_absolute_difference_as_percent_of_the_mean_size": 34.9, "mean_absolute_difference_in_changes_between_members_as_percent_of_their_mean_size": 42.9}, "ωB97M-V on a cluster against r²SCAN+rVV10": {"on_each_member's_sign": {"agree": 2, "disagree": 0}, "on_each_pair's_order": {"agree": 1, "disagree": 0}, "mean_difference": 0.015, "mean_absolute_difference_as_percent_of_the_mean_size": 2.0, "mean_absolute_difference_in_changes_between_members_as_percent_of_their_mean_size": 8.9}}}, {"quantity": "the largest rise on the whole way from the reactants to the products, any desorption included, in eV", "methods_and_checks": ["Plane-wave PAW DFT on slabs in VASP 6.6.1, with no zero-point terms. A learned potential proposed the structures, r²SCAN+rVV10 converged them, and any other method is a single point on those. Where 17 saddles from the same search were set against experiments, mostly for small molecules on silicon and metals, r²SCAN+rVV10's energy from the gas was off by 0.38 eV on average (70% of their mean size), and too low in 16. Against seven measured activation energies of eliminations from silanes, halodisilanes and germanes in the gas, r²SCAN+rVV10 with zero-point terms was off by 0.18 eV on average (8%), and missed our mark on the changes between like reactions (0.28 eV off, or about 100% of their mean size). On those molecules ωB97M-V (7%) and CCSD(T) (5%) met our marks. The highest step of one atom's removal didn't predict the measured activation energies of eight whole etches of Si and SiO₂, and missed our mark. Three of those, all by halogens or their atoms, had a stage for which no path to a stable product was found, and the other five were off by 0.8 eV on average (about 80%). These checks, and any counts of repeated searches, are from calculations in our DFT code, another code. The quickest 26 of 28 steps that were searched afresh in both codes had the same sort of outcome, though in one a search found only a part of the path. Their r²SCAN+rVV10 barriers and other energies differed by a mean 0.018 eV (under 2%), and by at most 0.05 eV but for two reaction energies (0.13 and 0.28 eV), whose searches probably found different products. The other 2 weren't compared. RPBE has no dispersion term, so can put a state that dispersion binds, as it does a large adsorbed molecule, far too high. The methods' agreement is therefore also counted without it. A value “on a cluster” is a hybrid's on the slab, corrected to the named method on a cluster that is cut from it, and so isn't independent of that hybrid's."], "members": [{"member": "HCl", "note": "It includes the relay's own desorption. In r²SCAN+rVV10 its surface after the step lies 1.04 eV above the lowest product found, so a better way to the gas may need up to that much less.", "r²SCAN+rVV10": 1.9, "CCSD(T) on a cluster": 1.94, "HSE06-D3(BJ)": 1.86, "rev-vdW-DF2": 1.86, "RPBE": 2.12, "ωB97M-V on a cluster": 1.89}, {"member": "HF", "note": "It includes the relay's own desorption. In r²SCAN+rVV10 its surface after the step lies 0.88 eV above the lowest product found, so a better way to the gas may need up to that much less.", "r²SCAN+rVV10": 1.37, "CCSD(T) on a cluster": 1.31, "HSE06-D3(BJ)": 1.35, "rev-vdW-DF2": 1.36, "RPBE": 1.33, "ωB97M-V on a cluster": 1.32}], "agreement": {"margin": 0.03, "all methods but CCSD(T) on a cluster and RPBE and ωB97M-V on a cluster": {"on_each_member's_sign": {"agree": 2, "disagree": 0}, "on_each_pair's_order": {"agree": 1, "disagree": 0}}, "all methods": {"on_each_member's_sign": {"agree": 2, "disagree": 0}, "on_each_pair's_order": {"agree": 1, "disagree": 0}}, "HSE06-D3(BJ) against r²SCAN+rVV10": {"on_each_member's_sign": {"agree": 2, "disagree": 0}, "on_each_pair's_order": {"agree": 1, "disagree": 0}, "mean_difference": -0.03, "mean_absolute_difference_as_percent_of_the_mean_size": 1.8, "mean_absolute_difference_in_changes_between_members_as_percent_of_their_mean_size": 3.8}, "rev-vdW-DF2 against r²SCAN+rVV10": {"on_each_member's_sign": {"agree": 2, "disagree": 0}, "on_each_pair's_order": {"agree": 1, "disagree": 0}, "mean_difference": -0.025, "mean_absolute_difference_as_percent_of_the_mean_size": 1.5, "mean_absolute_difference_in_changes_between_members_as_percent_of_their_mean_size": 5.7}, "CCSD(T) on a cluster against r²SCAN+rVV10": {"on_each_member's_sign": {"agree": 2, "disagree": 0}, "on_each_pair's_order": {"agree": 1, "disagree": 0}, "mean_difference": -0.01, "mean_absolute_difference_as_percent_of_the_mean_size": 3.1, "mean_absolute_difference_in_changes_between_members_as_percent_of_their_mean_size": 18.9}, "RPBE against r²SCAN+rVV10": {"on_each_member's_sign": {"agree": 2, "disagree": 0}, "on_each_pair's_order": {"agree": 1, "disagree": 0}, "mean_difference": 0.09, "mean_absolute_difference_as_percent_of_the_mean_size": 8.0, "mean_absolute_difference_in_changes_between_members_as_percent_of_their_mean_size": 49.1}, "ωB97M-V on a cluster against r²SCAN+rVV10": {"on_each_member's_sign": {"agree": 2, "disagree": 0}, "on_each_pair's_order": {"agree": 1, "disagree": 0}, "mean_difference": -0.03, "mean_absolute_difference_as_percent_of_the_mean_size": 1.8, "mean_absolute_difference_in_changes_between_members_as_percent_of_their_mean_size": 7.5}}}, {"quantity": "the saddle's energy from the gas, in eV", "methods_and_checks": ["Plane-wave PAW DFT on slabs in VASP 6.6.1, with no zero-point terms. A learned potential proposed the structures, r²SCAN+rVV10 converged them, and any other method is a single point on those. Where 17 saddles from the same search were set against experiments, mostly for small molecules on silicon and metals, r²SCAN+rVV10's energy from the gas was off by 0.38 eV on average (70% of their mean size), and too low in 16. Against seven measured activation energies of eliminations from silanes, halodisilanes and germanes in the gas, r²SCAN+rVV10 with zero-point terms was off by 0.18 eV on average (8%), and missed our mark on the changes between like reactions (0.28 eV off, or about 100% of their mean size). On those molecules ωB97M-V (7%) and CCSD(T) (5%) met our marks. The highest step of one atom's removal didn't predict the measured activation energies of eight whole etches of Si and SiO₂, and missed our mark. Three of those, all by halogens or their atoms, had a stage for which no path to a stable product was found, and the other five were off by 0.8 eV on average (about 80%). These checks, and any counts of repeated searches, are from calculations in our DFT code, another code. The quickest 26 of 28 steps that were searched afresh in both codes had the same sort of outcome, though in one a search found only a part of the path. Their r²SCAN+rVV10 barriers and other energies differed by a mean 0.018 eV (under 2%), and by at most 0.05 eV but for two reaction energies (0.13 and 0.28 eV), whose searches probably found different products. The other 2 weren't compared. RPBE has no dispersion term, so can put a state that dispersion binds, as it does a large adsorbed molecule, far too high. The methods' agreement is therefore also counted without it. A value “on a cluster” is a hybrid's on the slab, corrected to the named method on a cluster that is cut from it, and so isn't independent of that hybrid's."], "members": [{"member": "HCl", "r²SCAN+rVV10": 0.87, "CCSD(T) on a cluster": 1.16, "HSE06-D3(BJ)": 0.95, "rev-vdW-DF2": 0.93, "RPBE": 2.12, "ωB97M-V on a cluster": 0.99}, {"member": "HF", "r²SCAN+rVV10": 0.1, "CCSD(T) on a cluster": 0.36, "HSE06-D3(BJ)": 0.3, "rev-vdW-DF2": 0.27, "RPBE": 1.2, "ωB97M-V on a cluster": 0.26}], "agreement": {"margin": 0.03, "all methods but CCSD(T) on a cluster and RPBE and ωB97M-V on a cluster": {"on_each_member's_sign": {"agree": 2, "disagree": 0}, "on_each_pair's_order": {"agree": 1, "disagree": 0}}, "all methods": {"on_each_member's_sign": {"agree": 2, "disagree": 0}, "on_each_pair's_order": {"agree": 1, "disagree": 0}}, "HSE06-D3(BJ) against r²SCAN+rVV10": {"on_each_member's_sign": {"agree": 2, "disagree": 0}, "on_each_pair's_order": {"agree": 1, "disagree": 0}, "mean_difference": 0.14, "mean_absolute_difference_as_percent_of_the_mean_size": 28.9, "mean_absolute_difference_in_changes_between_members_as_percent_of_their_mean_size": 15.6}, "rev-vdW-DF2 against r²SCAN+rVV10": {"on_each_member's_sign": {"agree": 2, "disagree": 0}, "on_each_pair's_order": {"agree": 1, "disagree": 0}, "mean_difference": 0.115, "mean_absolute_difference_as_percent_of_the_mean_size": 23.7, "mean_absolute_difference_in_changes_between_members_as_percent_of_their_mean_size": 14.3}, "CCSD(T) on a cluster against r²SCAN+rVV10": {"on_each_member's_sign": {"agree": 2, "disagree": 0}, "on_each_pair's_order": {"agree": 1, "disagree": 0}, "mean_difference": 0.275, "mean_absolute_difference_as_percent_of_the_mean_size": 56.7, "mean_absolute_difference_in_changes_between_members_as_percent_of_their_mean_size": 3.9}, "RPBE against r²SCAN+rVV10": {"on_each_member's_sign": {"agree": 2, "disagree": 0}, "on_each_pair's_order": {"agree": 1, "disagree": 0}, "mean_difference": 1.17, "mean_absolute_difference_as_percent_of_the_mean_size": 242.3, "mean_absolute_difference_in_changes_between_members_as_percent_of_their_mean_size": 19.5}, "ωB97M-V on a cluster against r²SCAN+rVV10": {"on_each_member's_sign": {"agree": 2, "disagree": 0}, "on_each_pair's_order": {"agree": 1, "disagree": 0}, "mean_difference": 0.14, "mean_absolute_difference_as_percent_of_the_mean_size": 28.9, "mean_absolute_difference_in_changes_between_members_as_percent_of_their_mean_size": 5.2}}}, {"quantity": "the adsorption energy, in eV", "methods_and_checks": ["Plane-wave PAW DFT on slabs in VASP 6.6.1, with no zero-point terms. A learned potential proposed the structures, r²SCAN+rVV10 converged them, and any other method is a single point on those. Where 17 saddles from the same search were set against experiments, mostly for small molecules on silicon and metals, r²SCAN+rVV10's energy from the gas was off by 0.38 eV on average (70% of their mean size), and too low in 16. Against seven measured activation energies of eliminations from silanes, halodisilanes and germanes in the gas, r²SCAN+rVV10 with zero-point terms was off by 0.18 eV on average (8%), and missed our mark on the changes between like reactions (0.28 eV off, or about 100% of their mean size). On those molecules ωB97M-V (7%) and CCSD(T) (5%) met our marks. The highest step of one atom's removal didn't predict the measured activation energies of eight whole etches of Si and SiO₂, and missed our mark. Three of those, all by halogens or their atoms, had a stage for which no path to a stable product was found, and the other five were off by 0.8 eV on average (about 80%). These checks, and any counts of repeated searches, are from calculations in our DFT code, another code. The quickest 26 of 28 steps that were searched afresh in both codes had the same sort of outcome, though in one a search found only a part of the path. Their r²SCAN+rVV10 barriers and other energies differed by a mean 0.018 eV (under 2%), and by at most 0.05 eV but for two reaction energies (0.13 and 0.28 eV), whose searches probably found different products. The other 2 weren't compared. RPBE has no dispersion term, so can put a state that dispersion binds, as it does a large adsorbed molecule, far too high. The methods' agreement is therefore also counted without it. A value “on a cluster” is a hybrid's on the slab, corrected to the named method on a cluster that is cut from it, and so isn't independent of that hybrid's."], "members": [{"member": "HCl", "r²SCAN+rVV10": -0.66, "CCSD(T) on a cluster": -0.54, "HSE06-D3(BJ)": -0.61, "rev-vdW-DF2": -0.59, "RPBE": 0.01, "ωB97M-V on a cluster": -0.58}, {"member": "HF", "r²SCAN+rVV10": -0.88, "CCSD(T) on a cluster": -0.65, "HSE06-D3(BJ)": -0.71, "rev-vdW-DF2": -0.74, "RPBE": -0.1, "ωB97M-V on a cluster": -0.71}], "agreement": {"margin": 0.03, "all methods but CCSD(T) on a cluster and RPBE and ωB97M-V on a cluster": {"on_each_member's_sign": {"agree": 2, "disagree": 0}, "on_each_pair's_order": {"agree": 1, "disagree": 0}}, "all methods": {"on_each_member's_sign": {"agree": 1, "disagree": 0, "too_close_to_tell": 1}, "on_each_pair's_order": {"agree": 1, "disagree": 0}}, "HSE06-D3(BJ) against r²SCAN+rVV10": {"on_each_member's_sign": {"agree": 2, "disagree": 0}, "on_each_pair's_order": {"agree": 1, "disagree": 0}, "mean_difference": 0.11, "mean_absolute_difference_as_percent_of_the_mean_size": 14.3, "mean_absolute_difference_in_changes_between_members_as_percent_of_their_mean_size": 54.5}, "rev-vdW-DF2 against r²SCAN+rVV10": {"on_each_member's_sign": {"agree": 2, "disagree": 0}, "on_each_pair's_order": {"agree": 1, "disagree": 0}, "mean_difference": 0.105, "mean_absolute_difference_as_percent_of_the_mean_size": 13.6, "mean_absolute_difference_in_changes_between_members_as_percent_of_their_mean_size": 31.8}, "CCSD(T) on a cluster against r²SCAN+rVV10": {"on_each_member's_sign": {"agree": 2, "disagree": 0}, "on_each_pair's_order": {"agree": 1, "disagree": 0}, "mean_difference": 0.175, "mean_absolute_difference_as_percent_of_the_mean_size": 22.7, "mean_absolute_difference_in_changes_between_members_as_percent_of_their_mean_size": 50.0}, "RPBE against r²SCAN+rVV10": {"on_each_member's_sign": {"agree": 1, "disagree": 0, "too_close_to_tell": 1}, "on_each_pair's_order": {"agree": 1, "disagree": 0}, "mean_difference": 0.725, "mean_absolute_difference_as_percent_of_the_mean_size": 94.2, "mean_absolute_difference_in_changes_between_members_as_percent_of_their_mean_size": 50.0}, "ωB97M-V on a cluster against r²SCAN+rVV10": {"on_each_member's_sign": {"agree": 2, "disagree": 0}, "on_each_pair's_order": {"agree": 1, "disagree": 0}, "mean_difference": 0.125, "mean_absolute_difference_as_percent_of_the_mean_size": 16.2, "mean_absolute_difference_in_changes_between_members_as_percent_of_their_mean_size": 40.9}}}, {"quantity": "the reaction energy, in eV", "methods_and_checks": ["Plane-wave PAW DFT on slabs in VASP 6.6.1, with no zero-point terms. A learned potential proposed the structures, r²SCAN+rVV10 converged them, and any other method is a single point on those. Where 17 saddles from the same search were set against experiments, mostly for small molecules on silicon and metals, r²SCAN+rVV10's energy from the gas was off by 0.38 eV on average (70% of their mean size), and too low in 16. Against seven measured activation energies of eliminations from silanes, halodisilanes and germanes in the gas, r²SCAN+rVV10 with zero-point terms was off by 0.18 eV on average (8%), and missed our mark on the changes between like reactions (0.28 eV off, or about 100% of their mean size). On those molecules ωB97M-V (7%) and CCSD(T) (5%) met our marks. The highest step of one atom's removal didn't predict the measured activation energies of eight whole etches of Si and SiO₂, and missed our mark. Three of those, all by halogens or their atoms, had a stage for which no path to a stable product was found, and the other five were off by 0.8 eV on average (about 80%). These checks, and any counts of repeated searches, are from calculations in our DFT code, another code. The quickest 26 of 28 steps that were searched afresh in both codes had the same sort of outcome, though in one a search found only a part of the path. Their r²SCAN+rVV10 barriers and other energies differed by a mean 0.018 eV (under 2%), and by at most 0.05 eV but for two reaction energies (0.13 and 0.28 eV), whose searches probably found different products. The other 2 weren't compared. RPBE has no dispersion term, so can put a state that dispersion binds, as it does a large adsorbed molecule, far too high. The methods' agreement is therefore also counted without it. A value “on a cluster” is a hybrid's on the slab, corrected to the named method on a cluster that is cut from it, and so isn't independent of that hybrid's."], "members": [{"member": "HCl", "note": "It's to the lowest product found, which is at another bond or site than the path. The path's own is +1.24 eV in r²SCAN+rVV10.", "r²SCAN+rVV10": 0.2, "HSE06-D3(BJ)": 0.25, "rev-vdW-DF2": 0.2, "RPBE": 0.73}, {"member": "HF", "note": "It's to the lowest product found, which is at another bond or site than the path. The path's own is +0.48 eV in r²SCAN+rVV10.", "r²SCAN+rVV10": -0.4, "HSE06-D3(BJ)": -0.22, "rev-vdW-DF2": -0.29, "RPBE": 0.08}], "agreement": {"margin": 0.03, "all methods but RPBE": {"on_each_member's_sign": {"agree": 2, "disagree": 0}, "on_each_pair's_order": {"agree": 1, "disagree": 0}}, "all methods": {"on_each_member's_sign": {"agree": 1, "disagree": 1}, "on_each_pair's_order": {"agree": 1, "disagree": 0}}, "HSE06-D3(BJ) against r²SCAN+rVV10": {"on_each_member's_sign": {"agree": 2, "disagree": 0}, "on_each_pair's_order": {"agree": 1, "disagree": 0}, "mean_difference": 0.115, "mean_absolute_difference_as_percent_of_the_mean_size": 38.3, "mean_absolute_difference_in_changes_between_members_as_percent_of_their_mean_size": 21.7}, "rev-vdW-DF2 against r²SCAN+rVV10": {"on_each_member's_sign": {"agree": 2, "disagree": 0}, "on_each_pair's_order": {"agree": 1, "disagree": 0}, "mean_difference": 0.055, "mean_absolute_difference_as_percent_of_the_mean_size": 18.3, "mean_absolute_difference_in_changes_between_members_as_percent_of_their_mean_size": 18.3}, "RPBE against r²SCAN+rVV10": {"on_each_member's_sign": {"agree": 1, "disagree": 1}, "on_each_pair's_order": {"agree": 1, "disagree": 0}, "mean_difference": 0.505, "mean_absolute_difference_as_percent_of_the_mean_size": 168.3, "mean_absolute_difference_in_changes_between_members_as_percent_of_their_mean_size": 8.3}}}]}